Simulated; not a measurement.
{"step": "SiCl2N(CH3)2* → N(CH3)2* + SiCl2*", "face": "Mo₅Si₃(110)", "about": "Part of a network of reactions for the thermal atomic layer deposition of Mo5Si3 on itself. The slab was cut from the crystal at rev-vdW-DF2's lattice (a = 9.661, c = 4.905 Å), and is 6.8 Å thick, with its lowest 39% of atoms held and Si outermost. In rev-vdW-DF2 it had the lowest surface energy of 18 endings of 3 low-index faces that aren't polar, each in its smallest cell, at chemical potentials midway between those of the film's equilibria with its two neighbouring solids. In rev-vdW-DF2's tests of this slab with Cl, CO and an adatom, a finer k-mesh than the energies' moved an energy of adsorption by up to 0.01 eV (0.7%), a wider cell (where the site was the same) by 0.010 eV (0.5%), and more held layers by 0.11 eV (5.8%), where the percentages are of those energies' mean size.", "method": "Plane-wave PAW DFT in our DFT code. rev-vdW-DF2 made the structures and vibrations, from starts that learned potentials proposed, and r²SCAN+rVV10, optB88-vdW and RPBE are single points on those structures. optB88-vdW is close kin to rev-vdW-DF2, so their agreement shows little, and RPBE has no dispersion, so it binds large fragments too weakly. A star marks what is adsorbed. Each fragment is alone in its cell on a clean face, where a film that grows is crowded and rough. Energies are electronic, with no zero-point energy unless they say so. The slab is Mo30Si24, with its lowest 21 atoms held, in a cell of 1.01 nm² by 25 Å, with a dipole correction. Its k-mesh is 2×2 shifted for structures and 3×3 for energies, which are extrapolated from a Gaussian smearing of 0.2 eV. Each energy had a search for lower electronic states. rev-vdW-DF2's also tested for a magnet, and the other methods have spin only where it found one. Wavenumbers are with the slab held still, so by the reduced mass the stretch of a bond to one of its atoms is too low, by up to about half where that atom is much the lighter. Reactants and products are each at their lowest found, and apart, from runs that aren't among those timed here. Atoms count as bonded within 1.22 times the sum of their covalent radii plus 0.1 Å, and hollows of different stacking aren't told apart.", "search": "The learned potential PET-MAD began 18 scans and 40 guesses with the bonds half made, and refined the lowest, which it also tried at 24 other places. Another learned potential climbed from 32 copies of the lowest tops. DFT tried 1 of the lowest paths, and a lower one may exist. Moves between sites and conformers are taken to be faster than the step. One calculator jumped between all these structures, which is the likely cause of any warning on its trajectory's energy.", "known_errors": ["Against 15 barriers of small molecules on Ru, Rh, Ir and NiAl, derived from measurements (three are those of functionals that match molecular beams, one of them RPBE), the mean absolute error was 0.41 eV (46% of the mean size) in rev-vdW-DF2, 0.50 (55%) in r²SCAN+rVV10, 0.35 (39%) in optB88-vdW and 0.16 (18%) in RPBE. On average rev-vdW-DF2 put the 7 from the gas 0.56 eV (77%) too low, the 5 splittings on the surface 0.29 eV (31%) too low and the 3 recombinations 0.28 eV (22%) too high. In rev-vdW-DF2, 29 differences between them of over 0.2 eV (0.87 on average) were 58% off, and 86% had the right sign. So rev-vdW-DF2 missed our pass mark (0.2 eV and 25%, with differences under 50% off and 85% right in sign). RPBE met it. Trends between faces are barely tested. No measured case had a halogen, a precursor or a large ligand, or was on Mo or a silicide.", "A random 162 steps were searched again on PET-MAD alone, about three times as hard and from another seed. In rev-vdW-DF2 its top was over 0.1 eV lower (about 14% of a typical barrier) in 24, and that much higher in 11. Only 10 of the lower ones were converged saddles that lead to the products, and those were at most 0.5 eV lower.", "As a test of the program alone, VASP made r²SCAN+rVV10 single points on the same structures for 1099 steps of smaller fragments without spin. Its barriers differed from our DFT code's by a mean 0.004 eV (0.6% of their mean size), and by at most 0.03."], "outcome": "The top is a saddle that was converged on DFT's forces, with a negative curvature along its mode. DFT relaxations from its two sides gave the structures before and after it. Those could stop at 0.05 eV/Å, so either may be a shelf and no true minimum.", "top_above_the_reactants_eV": {"rev-vdW-DF2": 0.6, "r²SCAN+rVV10": 0.67, "optB88-vdW": 0.62, "RPBE": 0.36, "range": "0.31 eV, 55% of their mean size (0.07 eV without RPBE)"}, "reaction_energy_eV": {"rev-vdW-DF2": -0.5, "r²SCAN+rVV10": -0.49, "optB88-vdW": -0.49, "RPBE": -0.6, "range": "0.11 eV, 21% of their mean size (0.01 eV without RPBE)", "signs": "agree"}, "rates": {"about": "By transition-state theory, at kT/h over the highest in free energy of the top and the two sides, with no tunnelling, diffusion or count of equivalent paths. Where two fragments meet, a constant is per site, and is to be multiplied by both coverages. The adsorbate's atoms vibrate harmonically on a rigid slab, with imaginary modes and those under 50 cm⁻¹ raised to that, which understates the entropy of what is loosely bound.", "°C": [200, 300, 400], "forward": {"rev-vdW-DF2_zero_point_change_to_the_top_eV": -0.07, "rev-vdW-DF2_prefactor_over_the_top_at_300_°C_per_s": "4.2e+13", "log10_rate_constant_per_s": {"rev-vdW-DF2": [7.8, 8.9, 9.7], "r²SCAN+rVV10": [7.1, 8.3, 9.2], "optB88-vdW": [7.6, 8.7, 9.5], "RPBE": [10.4, 11.1, 11.5], "range": [3.3, 2.8, 2.3], "range_without_RPBE": [0.7, 0.6, 0.5]}}, "backward": {"rev-vdW-DF2_zero_point_change_to_the_top_eV": -0.02, "rev-vdW-DF2_prefactor_over_the_top_at_300_°C_per_s": "7.4e+12", "log10_rate_constant_per_s": {"rev-vdW-DF2": [1.3, 3.3, 4.8], "r²SCAN+rVV10": [0.7, 2.8, 4.4], "optB88-vdW": [1.2, 3.2, 4.7], "RPBE": [2.8, 4.6, 5.8], "range": [2.1, 1.8, 1.4], "range_without_RPBE": [0.6, 0.5, 0.4]}}}, "in_rev-vdW-DF2": {"apart": {"SiCl2N(CH3)2*": "N to 1 Mo; Si to 2 Mo", "N(CH3)2*": "N to 2 Mo", "SiCl2*": "Si to 2 Mo"}, "along_the_path": {"before": {"eV_against_the_top_on_the_structures_mesh": -0.53, "parting_N5–Si10_Å": 1.96, "bonded": "N to 1 Si; Si to 1 Mo and 1 Si"}, "top": {"eV_against_the_top_on_the_structures_mesh": 0.0, "parting_N5–Si10_Å": 2.84, "bonded": "N to 1 Si; Si to 2 Mo"}, "after": {"eV_against_the_top_on_the_structures_mesh": -0.63, "parting_N5–Si10_Å": 4.01, "bonded": "N to 2 Si; Si to 2 Mo"}}, "at_the_top": {"bonds_to_the_slab_Å": {"N5–Si(s)": [1.82], "Si10–Mo(s)": [2.4, 2.98]}, "own_bonds_Å": {"C1–N5": 1.47, "N5–C6": 1.46, "Si10–Cl11": 2.09, "Si10–Cl12": 2.09}, "bader_charge_e": -0.8, "bader_charges_e": {"C1": 0.31, "N5": -1.35, "C6": 0.31, "Si10": 1.34, "Cl11": -0.74, "Cl12": -0.74}, "work_function_eV": {"clean": 4.92, "with_it": 4.57}, "d_band_centre_of_the_bonded_atoms_when_clean_eV": -0.32, "largest_move_of_a_slab_atom_Å": 0.19, "wavenumbers_cm-1": "156i 32 57 70 96 110 130 135 159 189 239 250 274 314 324 489 509 528 902 1025 1060 1108 1119 1201 1382 1403 1409 1426 1427 1443 2869 2872 2923 2958 2979 3006", "structure_Å": "C1 0.00 0.00 2.74; H2 -0.21 -0.36 3.76; H3 0.71 -0.70 2.28; H4 0.49 0.99 2.81; N5 -1.25 0.05 1.98; C6 -2.26 0.80 2.73; H7 -3.24 0.73 2.25; H8 -2.35 0.35 3.73; H9 -1.99 1.87 2.85; Si10 -2.25 -2.53 1.33; Cl11 -3.95 -2.05 2.46; Cl12 -1.07 -3.53 2.73; Si(s) -1.13 0.29 0.18; Mo(s) -1.58 -2.05 -0.93; Mo(s) -3.44 -4.05 -0.95"}}, "run_times": ["a search for a fragment's poses with the learned potential PET-MAD (66 atoms): 573 s on 16 vCPUs (AMD EPYC).", "a search for a step's saddles with the learned potential PET-MAD (66 atoms): 753 s on 16 vCPUs (Intel Xeon).", "rev-vdW-DF2 search for a saddle and its ends in our DFT code, with the learned potential PET-MAD choosing the steps (66 atoms): 609 s on 16 vCPUs (AMD EPYC).", "rev-vdW-DF2 relaxation of a slab in our DFT code (54 atoms): 20 s on 16 vCPUs (AMD EPYC).", "rev-vdW-DF2 single point on a slab in our DFT code, with a search for lower electronic states, 3 runs (54 to 66 atoms): 17 to 413 s each on 16 vCPUs (AMD EPYC, Intel Xeon).", "r²SCAN+rVV10 single point on a slab in our DFT code, with a search for lower electronic states, 2 runs (54 to 66 atoms): 51 to 84 s each on 16 vCPUs (AMD EPYC).", "optB88-vdW single point on a slab in our DFT code, with a search for lower electronic states, 2 runs (54 to 66 atoms): 28 to 41 s each on 16 vCPUs (AMD EPYC, Intel Xeon).", "RPBE single point on a slab in our DFT code, with a search for lower electronic states, 2 runs (54 to 66 atoms): 36 to 41 s each on 16 vCPUs (Intel Xeon).", "searches for saddles and their ends with a learned potential, and not DFT (66 atoms): 26 s on one shared H100.", "rev-vdW-DF2 force constants of an adsorbate by finite differences in our DFT code, 2 runs (66 atoms): 498 to 524 s each on 16 vCPUs (Intel Xeon)."]}